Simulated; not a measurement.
{"property": "migration barrier of a dopant or an impurity", "host": "Sc2O3", "host_structure": "bixbyite", "guest": "Sn", "defect": "interstitial Sn", "charge": 4, "unpaired_electrons": 0, "choice_of_charge": "A rough first look in r²SCAN tried the charges +4, +2 and 0. This one was taken as the lowest of those over part of the gap. It needn't be the stable one at a given Fermi level.", "definition": "The highest point of the lowest path that was found on which the guest can travel without end in at least one direction, counted from the defect's lowest form (a form is a relaxed local minimum), at a fixed charge and spin. As for diffusion in equilibrium, the path needn't pass through that form, though a guest that starts there has to get out of it first. The guest may take a host atom's site while that atom stays beside it (within 3.3 Å for the lowest form, unless the path has a lower one, and about 4.7 Å on the way, or 0.3 Å more in the larger cell). It leaves out the energy to form the defect, and any trapping at others.", "method": "Plane-wave PAW DFT in our DFT code, on the host's r²SCAN lattice, with the supercell fixed and all atoms free. Forms were relaxed from many starts and joined by climbing-image elastic bands, in r²SCAN at 420 eV, in 80 sites with one mean-value k-point. The search then went on from its low forms and hops in 320 sites with the Γ point. In all it took 145 relaxations and 109 bands in r²SCAN. r²SCAN's barrier is from single points on the deciding structures, at 520 eV with one mean-value k-point. HSE06's adds to each of those the change from r²SCAN to HSE06 in the 80-site cell, where both relaxed the forms and the bands. HSE06 had no search of its own. The barrier has no spin polarisation. Single points at 420 eV, with the searches' k-points, then tested the lowest form and the highest saddle against r²SCAN's triplet and, if that lay under 2.5 eV above, against a start with opposite spins. Warnings about magnetism can come from those. A charged cell has a uniform background, and no correction, which would nearly cancel in a barrier. There is no zero-point, thermal, spin–orbit or added dispersion term.", "known_errors": "Against measured barriers of interstitials, r²SCAN missed 13 in covalent semiconductors, mostly silicon, by 0.11 eV on average (at worst 0.75 too low); 5 of H, Li and He in TiO₂, SnO₂ and In₂O₃ by 0.42 eV on average (at worst 1.15 too low); and 10 loosely measured ones, most in nitrides, by 0.43 eV on average (at worst 1.15 too low). HSE06 did about as well. None was of a halogen or in HfO₂, ZrO₂ or Al₂O₃, and a measured barrier can include trapping or be along a harder direction. The search can miss a lower form or path. A second one, with other random starts and twice the effort, moved 3 of 97 barriers by over 0.1 eV. VASP, on the same structures, came within 0.02 eV of 18 r²SCAN barriers of closed-shell defects in hosts with a gap, on average, and 0.11 at worst.", "migration_barrier_eV": {"r2SCAN": 2.57, "HSE06": 2.49}, "r2SCAN_barrier_is_for_travel": "in all three dimensions", "directions": {"about": "These are r²SCAN's as relaxed, and those by extent count from form A. Directions and planes are in the conventional cell, and stand for their equivalents, which together may span more dimensions than one path does. All but the lowest had a lighter search, and so are upper bounds.", "r2SCAN_barriers_by_extent_of_travel_eV": {"in all three dimensions": 2.57}, "if_it_never_rests_on_a_host_site": {"r2SCAN_barrier_eV": 2.19, "from_a_form_whose_r2SCAN_energy_is_eV": 0.53, "which_is": "Sn between the sites. Nearest to the guest are 6 O at 2.04 to 2.09 Å."}}, "path": {"about": "Structures and energies here are r²SCAN's as relaxed, before the final single points, and energies count from form A. A letter stands for all of a form's copies by symmetry, and a hop may be taken either way. Up to five of the lowest forms are listed, with those on the path. Other atoms than those named may lie well off their sites.", "forms": {"A": {"r2SCAN_energy_eV": 0.0, "is": "Sn on a site of Sc, with a displaced Sc atom 3.8 Å from it. Nearest to the guest are 6 O at 2.03 to 2.14 Å."}, "B": {"r2SCAN_energy_eV": 0.07, "is": "Sn on a site of Sc, with a displaced Sc atom 4.0 Å from it. Nearest to the guest are 6 O at 2.03 to 2.21 Å."}, "C": {"r2SCAN_energy_eV": 0.45, "is": "Sn on a site of Sc, with a displaced Sc atom 2.7 Å from it. Nearest to the guest are 6 O at 1.99 to 2.22 Å."}, "D": {"r2SCAN_energy_eV": 0.5, "is": "Sn 0.5 Å from a site of Sc, with a displaced Sc atom 2.7 Å from it. Nearest to the guest are 3 O at 1.98 Å and 3 O at 2.23 Å."}, "E": {"r2SCAN_energy_eV": 0.53, "is": "Sn between the sites. Nearest to the guest are 6 O at 2.04 to 2.09 Å."}, "F": {"r2SCAN_energy_eV": 0.62, "is": "Sn between the sites. Nearest to the guest are 3 O at 2.00 Å and 3 O at 2.23 Å."}, "G": {"r2SCAN_energy_eV": 0.89, "is": "Sn between the sites, with a displaced Sc atom 3.0 Å from it. Nearest to the guest are 5 O at 1.97 to 2.17 Å."}, "H": {"r2SCAN_energy_eV": 0.94, "is": "Sn on a site of Sc, with a displaced Sc atom 2.8 Å from it. Nearest to the guest are 5 O at 1.99 to 2.13 Å and 1 O at 2.33 Å."}, "I": {"r2SCAN_energy_eV": 1.71, "is": "Sn 0.3 Å from a site of Sc, with a displaced Sc atom 2.6 Å from it. Nearest to the guest are 4 O at 1.93 to 2.11 Å and 2 O at 2.37 Å."}}, "hops": [{"hop": 1, "between": ["C", "H"], "largest_moves": "Sc by 2.2 Å", "r2SCAN_energies_along_it_eV": [0.45, 1.18, 2.32, 1.84, 1.13, 0.94]}, {"hop": 2, "between": ["H", "B"], "largest_moves": "Sc by 2.1 Å", "r2SCAN_energies_along_it_eV": [0.94, 1.32, 1.95, 1.27, 0.32, 0.07]}, {"hop": 3, "between": ["B", "A"], "largest_moves": "Sc by 2.4 Å and Sc by 2.3 Å", "r2SCAN_energies_along_it_eV": [0.07, 0.61, 1.4, 1.48, 1.8, 1.78, 1.65, 1.47, 0.52, 0.0]}, {"hop": 4, "between": ["A", "I"], "largest_moves": "Sc by 2.0 Å", "r2SCAN_energies_along_it_eV": [0.0, 0.35, 0.76, 1.72, 2.2, 1.96, 1.71]}, {"hop": 5, "between": ["E", "I"], "largest_moves": "Sn by 2.2 Å and Sc by 2.0 Å", "r2SCAN_energies_along_it_eV": [0.53, 1.08, 1.39, 1.71, 2.37, 2.57, 2.1, 1.71], "is_the_highest": true}], "a_sequence_of_hops_that_repeats": [1, 2, 3, 4, 5, 5, 4, 3, 2, 1], "at_the_highest_saddle": "Nearest to the guest are 3 O at 1.90 to 1.96 Å and 1 O at 2.23 Å."}, "r2SCAN_as_relaxed_by_sites_in_the_supercell_eV": {"80": 2.46, "320": 2.57, "80, for the larger cell's form and saddle": 2.46}, "structures": {"about": "The cells are the host's r²SCAN ones. The atoms are those within 4.5 Å of the guest, in Å from it, as r²SCAN relaxed them. The saddle needn't lie beside the lowest form.", "space_group": "Ia-3 (206)", "conventional_cell_ang": [[9.835, 0.0, 0.0], [0.0, 9.835, 0.0], [0.0, 0.0, 9.835]], "supercell_ang": [[-9.835, 9.835, 9.835], [9.835, -9.835, 9.835], [9.835, 9.835, -9.835]], "lowest_form": ["Sn 0.00 0.00 0.00", "O 1.45 1.07 -0.93", "O 1.49 -1.04 0.91", "O -1.17 -1.11 1.33", "O -0.66 -1.48 -1.33", "O -0.60 1.51 1.33", "O -1.25 1.18 -1.28", "Sc -2.13 -2.49 0.01", "Sc 0.36 -2.48 2.12", "Sc -2.10 0.36 2.53", "Sc 0.41 2.52 -2.14", "Sc -1.78 2.84 0.34", "Sc -1.97 -0.56 -2.68", "O -3.34 1.17 0.84", "O -3.42 -0.88 -0.99", "Sc -3.33 1.25 -1.20", "Sc 2.84 -2.47 -0.02", "Sc 2.84 2.49 0.03", "Sc 2.83 -0.33 2.48", "Sc 2.83 0.35 -2.48", "Sc 0.44 -2.52 -2.87", "Sc 0.44 2.49 2.90", "O 1.43 -3.39 -1.31", "O 1.41 3.42 1.30", "O -0.83 -3.81 0.92", "O -0.74 3.93 -0.95", "O 1.42 -1.50 3.61", "O 3.75 -1.16 -1.40", "O 3.75 1.18 1.39", "O 1.42 1.52 -3.62", "O 1.90 -1.17 -3.55", "O 1.90 1.18 3.55", "O -0.81 1.08 3.98", "O -0.75 -1.14 -4.09", "O 1.86 -3.72 1.38", "O 1.89 3.75 -1.40"], "highest_saddle": ["Sn 0.00 0.00 0.00", "O -1.44 -1.13 -0.51", "O 0.62 -0.90 1.61", "O 1.08 1.43 -0.81", "O -1.52 1.57 -0.48", "O 0.82 -0.76 -2.39", "Sc -0.38 2.62 0.81", "O 1.07 1.88 1.88", "Sc -0.46 -2.44 -1.91", "O -1.69 1.54 2.23", "Sc 2.60 0.24 -1.85", "Sc -2.58 0.17 -1.89", "O 0.99 -3.13 -0.52", "Sc 2.20 -2.31 1.01", "Sc -0.32 2.72 -2.08", "O 3.18 -1.26 -0.49", "Sc 1.80 0.27 3.16", "Sc 2.42 2.73 0.33", "O -1.35 1.40 -3.20", "Sc -2.93 -2.32 0.36", "O -1.78 -1.29 -3.11", "Sc -0.38 -2.24 3.15", "O 3.73 1.41 -0.43", "O 3.26 -0.84 2.19", "O 0.53 3.96 -0.36", "O -1.75 -3.14 1.84", "O -1.69 -3.70 -0.83", "O -4.01 -0.84 -0.85", "Sc -3.11 2.69 1.14", "Sc -0.38 -0.12 -4.26", "O 0.95 -3.57 2.18", "Sc -0.36 -4.33 0.68", "O -1.63 -0.79 4.04", "Sc -0.44 2.66 3.52", "Sc -3.16 0.26 3.15", "O -3.89 -1.26 1.84"]}, "warnings_in_any_run_including_those_set_aside": {"cutoff_below_recommended": "The cutoff of 420 eV is below the recommended 500 eV.", "neb_end_point": "The last end point is at least 0.167 eV higher than another geometry on the same side of the energy maximum, so the barrier from this end point is underestimated.", "lost_moment": "An atom or the cell lost its initial magnetic moment."}, "run_times": ["a first look at one charge, with several r²SCAN relaxations side by side, in our DFT code (81 atoms): 156 s on 16 vCPUs (AMD EPYC).", "a stretch of the search, which is many r²SCAN relaxations and elastic bands, in our DFT code, 4 runs (81 to 321 atoms): 1,038 to 6,393 s each on 16 vCPUs (AMD EPYC).", "r²SCAN single point, in our DFT code, 2 runs (81 atoms): 19 to 22 s each on 16 vCPUs (AMD EPYC).", "r²SCAN single point, at the higher cutoff and on the finer mesh, in our DFT code, 5 runs (321 atoms): 137 to 175 s each on 16 vCPUs (AMD EPYC).", "relaxations in r²SCAN and then in HSE06, in our DFT code, 2 runs (81 atoms): 67 to 79 s each on 16 vCPUs (AMD EPYC).", "elastic bands in r²SCAN and then in HSE06, with their ends' relaxations, in our DFT code, 3 runs (81 atoms): 317 to 435 s each on 16 vCPUs (AMD EPYC).", "HSE06 single point, in our DFT code (81 atoms): 50 s on 16 vCPUs (AMD EPYC).", "r²SCAN single points that test a closed shell against spin-polarised states, in our DFT code, 3 runs (81 to 321 atoms): 50 to 316 s each on 16 vCPUs (AMD EPYC)."]}